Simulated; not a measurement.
{"material": "amorphous SiO₂/largely crystalline HfO₂ with an oxide layer of 75% Sn and 25% Sr", "family": "dipole layers between amorphous silica and largely crystalline hafnia", "design": {"dopant": "Sr", "codopant": "Sn", "share": 75}, "added_cations_1e14_per_cm2": {"Sn": 5.44, "Sr": 1.81}, "method": "Learned potentials made this structure. NEP89 quenched the two films, and PET-MAD relaxed them, and then, with every mass set to 25 u, melted the middle of the stack at 5000 K, held it at 3200 K for 4.5 ps, cooled it to 1400 K in 9 ps and then to 100 K, and relaxed it. r²SCAN at 500 eV (PAW, Γ point, dipole correction) then relaxed it for up to 12 steps, towards 0.12 eV/Å. Atoms tagged 0 stayed where the potentials put them, and those tagged 2 moved as one body. The undoped stacks' and crystalline oxides' values were calculated beforehand in the DFT code, with the same PAW files. A threshold shift is the vacuum step of a blank, which is the same stack with a layer of HfO₂, less this stack's.", "check_against_measurements": "This method missed its check: for six elements, differences between mean shifts were 0.32 V off, where 0.25 was allowed and predicting no change gives 0.44. That supports a large change's direction, and not its size. The other quantities are unchecked. No measured shift was compared for Sn. Measured with Sr alone, in other stacks: the most negative of five caps of unknown dose (Kirsch et al., Applied Physics Letters, 2008), whose shifts were 0.25 to 0.6 V in size (Sivasubramani et al., VLSI Symposium 2007).", "limits": "There is no silicon channel, gate metal or fixed charge, and the layer was put at the interface by hand. The potentials have no explicit long-range electrostatics. PET-MAD's energies favour large dipoles more than r²SCAN's do, so it probably exaggerates differences between layers. The slab's free faces can set its gap. The melt's height is fixed by an assumed volume for each oxide, which the added thickness mostly repeats.", "note": "This is one small glass. Its step scatters from glass to glass by 0.6 to 1.2 V, depending on the layer, so only the mean of many is a prediction. A state's shares are as the DFT code divides it among the atoms, and another division would give other shares.", "zero_of_the_shifts": "The blank only adds HfO₂ to HfO₂, which should shift nothing, yet its vacuum step lies 0.26 ± 0.05 V from that of the stack with no layer, for an unknown cause. So the zero of these shifts is unsure by about that much, and those from the blank were mostly more negative than the measured ones.", "threshold_shift_of_all_cells_V": {"mean": -0.288, "standard_error": 0.073, "cells": 123, "mean_from_the_stack_with_no_layer": -0.022}, "r2SCAN": {"vacuum_step_hafnia_less_silica_eV": -2.157, "slab_gap_eV": 2.746, "highest_filled_state_shares": {"Si": 0.04, "O": 0.94, "Hf": 0.0, "Sn": 0.0, "Sr": 0.01}, "lowest_empty_state_shares": {"Si": 0.02, "O": 0.6, "Hf": 0.07, "Sn": 0.3, "Sr": 0.01}, "threshold_shift_V": 0.379, "largest_force_left_eV_per_angstrom": 0.144, "dopants": {"Sn": {"effective_coordination_number": 4.97, "oxygen_bond_angstrom": 2.019, "share_of_its_oxygens_on_Si": 0.32, "share_of_its_oxygens_on_Hf": 0.64}, "Sr": {"effective_coordination_number": 5.7, "oxygen_bond_angstrom": 2.555, "share_of_its_oxygens_on_Si": 0.5, "share_of_its_oxygens_on_Hf": 0.57}}, "Si_O_Si_bridges": 41, "oxygens_on_one_Si": 14, "O_O_bonds": 0}, "structure_from_the_learned_potentials": {"cell_angstrom": [10.5, 10.5, 29.0], "elements": "Si O O Si O O O O O O O O O O Si O O O O Si O Si O Si O O O Si O O Si O Si Si O O O O O Si O O Si Si Si Si Si O O O O O O Si Si O O O Si Si Si Si O O O O O O Si Si O O O O O Hf O O Hf Hf O O O Hf Hf O Hf O Hf O O Hf O O O O O O O O O O Hf Hf O Hf O Hf Hf Hf O O Hf O O O O O O O O Hf O O O O O O Hf O O Hf O Hf Hf O Hf O Hf Hf Hf O O O O Sn O O O O O O O O O Sn Sr O Sn Sr Sn O O Sn Sn O", "tags": "0110000011001011011111110101001001100110111010111110011011000011000001101222211212122212221112222212212111211111211122111211212112221111222121221111111111111111111111", "positions_angstrom": [[5.218, 5.362, 7.794], [1.317, 3.852, 15.202], [8.366, 3.591, 9.185], [4.324, 3.213, 5.905], [1.137, 1.319, 5.721], [6.629, 0.207, 5.923], [0.399, 10.289, 7.875], [4.559, 6.758, 7.235], [3.121, 3.182, 9.798], [1.614, 0.056, 11.813], [2.836, 3.386, 5.263], [2.194, 7.564, 6.451], [0.904, 8.632, 9.888], [7.838, 1.337, 8.04], [1.583, 3.086, 9.197], [9.132, 6.04, 9.852], [4.456, 1.588, 6.034], [9.043, 9.567, 9.437], [2.848, 8.364, 11.556], [0.637, 8.164, 19.285], [5.434, 5.472, 9.381], [4.377, 9.886, 9.214], [3.824, 0.672, 10.033], [5.898, 3.251, 12.592], [0.028, 6.51, 5.302], [1.978, 7.323, 19.608], [10.154, 7.907, 7.456], [1.38, 8.972, 11.419], [5.563, 3.87, 5.029], [4.366, 4.037, 7.327], [0.639, 1.326, 11.597], [4.326, 9.26, 6.082], [7.028, 4.199, 5.731], [9.485, 4.824, 8.935], [0.149, 8.402, 12.367], [3.38, 8.829, 8.447], [7.637, 2.713, 5.939], [5.46, 9.043, 10.064], [4.897, 2.372, 11.669], [1.472, 2.885, 5.999], [9.568, 2.611, 14.841], [7.705, 9.42, 11.568], [6.335, 8.624, 11.33], [0.607, 7.782, 6.132], [0.196, 3.408, 14.008], [0.201, 0.11, 6.254], [8.556, 10.485, 10.687], [4.38, 6.003, 11.742], [9.695, 0.562, 11.692], [0.14, 1.308, 19.412], [5.489, 8.878, 12.695], [1.792, 2.91, 7.591], [9.182, 0.542, 5.942], [5.732, 5.709, 10.944], [7.379, 2.308, 9.235], [9.522, 5.233, 7.352], [5.759, 2.595, 9.271], [0.88, 1.911, 10.108], [10.381, 8.952, 8.688], [7.81, 1.194, 6.439], [5.103, 0.162, 6.475], [3.623, 8.076, 7.021], [0.522, 4.3, 9.337], [7.633, 1.29, 10.474], [5.194, 0.178, 8.083], [0.514, 9.245, 5.418], [6.644, 5.122, 7.026], [0.252, 3.848, 5.526], [9.777, 5.136, 5.765], [4.399, 2.212, 10.14], [0.726, 2.49, 12.752], [8.309, 4.967, 5.043], [4.143, 5.377, 16.188], [5.401, 8.32, 22.146], [5.402, 5.601, 21.962], [1.904, 6.855, 23.544], [1.904, 5.602, 21.962], [7.0, 2.412, 13.399], [8.88, 5.479, 19.742], [5.399, 1.6, 23.535], [0.566, 10.114, 15.084], [3.649, 0.307, 23.9], [7.361, 1.61, 19.761], [7.15, 9.437, 22.432], [0.152, 4.192, 22.45], [1.898, 3.075, 22.153], [1.459, 8.822, 16.254], [7.148, 2.747, 23.97], [8.898, 1.6, 23.538], [8.901, 3.078, 22.157], [8.324, 1.626, 17.148], [9.746, 9.012, 14.047], [7.16, 4.379, 20.299], [7.15, 8.001, 23.966], [1.894, 0.351, 21.949], [8.905, 5.606, 21.968], [8.898, 0.353, 21.949], [1.903, 8.322, 22.146], [2.65, 1.068, 17.91], [0.149, 2.746, 23.971], [5.399, 0.349, 21.948], [10.049, 6.998, 19.057], [3.651, 4.19, 22.442], [2.012, 0.45, 19.734], [0.129, 4.54, 20.356], [5.527, 5.606, 19.771], [3.653, 8.003, 23.965], [1.842, 5.382, 19.795], [7.217, 2.967, 18.225], [3.67, 3.019, 18.47], [5.435, 4.191, 18.329], [3.885, 2.445, 16.311], [5.402, 6.853, 23.545], [2.27, 7.025, 13.877], [2.153, 6.895, 16.598], [8.203, 10.309, 14.538], [7.148, 0.305, 23.905], [3.654, 5.558, 23.917], [6.974, 9.596, 20.305], [3.432, 9.236, 16.261], [4.951, 7.551, 14.672], [3.652, 9.438, 22.428], [4.902, 4.036, 13.611], [8.809, 4.22, 18.216], [7.152, 5.558, 23.922], [5.359, 1.706, 18.213], [8.902, 8.324, 22.154], [0.201, 9.355, 20.349], [8.913, 0.328, 19.719], [5.402, 3.074, 22.151], [0.159, 5.559, 23.925], [1.898, 1.6, 23.537], [3.681, 4.613, 20.234], [4.437, 0.456, 16.784], [5.35, 0.477, 19.888], [4.81, 7.013, 18.572], [0.153, 9.44, 22.43], [0.146, 0.305, 23.906], [8.904, 6.857, 23.55], [4.293, 7.251, 16.648], [7.151, 4.192, 22.447], [3.638, 9.788, 20.302], [3.649, 2.747, 23.966], [0.156, 8.003, 23.964], [6.556, 4.458, 11.635], [5.005, 3.831, 15.507], [10.369, 4.965, 13.581], [1.094, 9.256, 18.14], [7.267, 6.782, 19.426], [6.783, 3.257, 16.095], [5.827, 0.26, 15.356], [0.023, 7.564, 15.311], [8.075, 7.833, 13.927], [5.37, 9.782, 18.216], [6.415, 7.982, 16.572], [7.761, 1.677, 15.143], [0.187, 2.591, 17.227], [6.692, 7.034, 11.168], [3.908, 7.471, 12.945], [8.961, 6.299, 12.078], [6.947, 8.502, 18.45], [8.652, 9.492, 18.299], [3.549, 1.858, 20.115], [6.554, 8.898, 14.677], [1.212, 5.882, 15.011], [1.988, 4.089, 18.258]]}, "structure_after_r2SCAN": {"cell_angstrom": [10.5, 10.5, 29.0], "elements": "Si O O Si O O O O O O O O O O Si O O O O Si O Si O Si O O O Si O O Si O Si Si O O O O O Si O O Si Si Si Si Si O O O O O O Si Si O O O Si Si Si Si O O O O O O Si Si O O O O O Hf O O Hf Hf O O O Hf Hf O Hf O Hf O O Hf O O O O O O O O O O Hf Hf O Hf O Hf Hf Hf O O Hf O O O O O O O O Hf O O O O O O Hf O O Hf O Hf Hf O Hf O Hf Hf Hf O O O O Sn O O O O O O O O O Sn Sr O Sn Sr Sn O O Sn Sn O", "tags": "0110000011001011011111110101001001100110111010111110011011000011000001101222211212122212221112222212212111211111211122111211212112221111222121221111111111111111111111", "positions_angstrom": [[5.218, 5.362, 7.794], [1.053, 3.508, 15.243], [8.321, 3.57, 9.219], [4.324, 3.213, 5.905], [1.137, 1.319, 5.721], [6.629, 0.207, 5.923], [0.399, 10.289, 7.875], [4.559, 6.758, 7.235], [3.074, 3.154, 9.798], [1.537, -0.028, 11.834], [2.836, 3.386, 5.263], [2.194, 7.564, 6.451], [0.878, 8.61, 9.908], [7.838, 1.337, 8.04], [1.545, 3.043, 9.196], [9.114, 6.017, 9.847], [4.456, 1.588, 6.034], [9.002, 9.504, 9.418], [2.693, 8.237, 11.74], [0.414, 7.46, 19.347], [5.486, 5.391, 9.364], [4.376, 9.878, 9.212], [3.794, 0.646, 10.034], [5.813, 3.169, 12.636], [0.028, 6.51, 5.302], [1.794, 6.669, 19.646], [10.154, 7.907, 7.456], [1.267, 8.895, 11.469], [5.563, 3.87, 5.029], [4.366, 4.037, 7.327], [0.553, 1.224, 11.565], [4.326, 9.26, 6.082], [7.028, 4.199, 5.731], [9.454, 4.795, 8.93], [0.022, 8.341, 12.399], [3.38, 8.829, 8.447], [7.637, 2.713, 5.939], [5.388, 9.003, 10.119], [4.775, 2.374, 11.691], [1.472, 2.885, 5.999], [9.348, 2.192, 14.847], [7.606, 9.329, 11.573], [6.241, 8.496, 11.369], [0.607, 7.782, 6.132], [-0.064, 3.093, 14.065], [0.201, 0.11, 6.254], [8.456, 10.386, 10.666], [4.316, 5.803, 11.618], [9.615, 0.459, 11.64], [-0.232, 0.577, 19.431], [5.371, 8.567, 12.74], [1.792, 2.91, 7.591], [9.182, 0.542, 5.942], [5.731, 5.592, 10.927], [7.344, 2.274, 9.247], [9.522, 5.233, 7.352], [5.726, 2.572, 9.307], [0.855, 1.849, 10.106], [10.381, 8.952, 8.688], [7.81, 1.194, 6.439], [5.103, 0.162, 6.475], [3.623, 8.076, 7.021], [0.468, 4.237, 9.346], [7.55, 1.204, 10.458], [5.194, 0.178, 8.083], [0.514, 9.245, 5.418], [6.644, 5.122, 7.026], [0.252, 3.848, 5.526], [9.777, 5.136, 5.765], [4.348, 2.192, 10.143], [0.568, 2.324, 12.769], [8.309, 4.967, 5.043], [3.882, 4.992, 16.259], [4.995, 7.587, 22.157], [4.996, 4.868, 21.972], [1.498, 6.122, 23.554], [1.497, 4.869, 21.972], [6.854, 2.202, 13.38], [8.528, 4.774, 19.772], [4.993, 0.867, 23.546], [0.141, 9.858, 15.325], [3.243, -0.426, 23.91], [7.024, 0.89, 19.72], [6.744, 8.705, 22.443], [-0.255, 3.46, 22.46], [1.492, 2.342, 22.164], [1.131, 8.485, 16.319], [6.741, 2.014, 23.98], [8.492, 0.867, 23.548], [8.494, 2.345, 22.167], [7.987, 1.083, 17.085], [9.49, 8.801, 14.049], [6.759, 3.695, 20.303], [6.744, 7.269, 23.976], [1.488, -0.382, 21.959], [8.499, 4.873, 21.978], [8.491, -0.38, 21.959], [1.497, 7.589, 22.156], [2.278, 0.522, 17.907], [-0.258, 2.014, 23.981], [4.993, -0.384, 21.958], [9.95, 6.162, 19.126], [3.244, 3.457, 22.452], [1.675, -0.169, 19.741], [-0.264, 3.772, 20.39], [5.188, 4.981, 19.773], [3.246, 7.27, 23.975], [1.391, 4.737, 19.812], [6.865, 2.319, 18.237], [3.308, 2.461, 18.526], [5.076, 3.634, 18.311], [3.56, 1.996, 16.324], [4.995, 6.121, 23.555], [2.1, 6.057, 13.491], [1.883, 6.539, 16.473], [7.878, 10.01, 14.463], [6.741, -0.428, 23.915], [3.248, 4.825, 23.927], [6.554, 8.889, 20.312], [3.084, 8.83, 16.214], [4.606, 7.211, 14.664], [3.246, 8.705, 22.439], [4.892, 3.954, 13.726], [8.444, 3.567, 18.242], [6.746, 4.826, 23.933], [4.977, 1.148, 18.279], [8.496, 7.592, 22.165], [-0.226, 8.566, 20.378], [8.557, -0.413, 19.741], [4.995, 2.341, 22.161], [-0.247, 4.826, 23.936], [1.491, 0.867, 23.547], [3.296, 3.981, 20.206], [4.123, -0.004, 16.75], [4.973, -0.181, 19.89], [4.672, 6.53, 18.567], [-0.254, 8.707, 22.441], [-0.26, -0.428, 23.916], [8.498, 6.124, 23.561], [4.018, 6.865, 16.634], [6.744, 3.459, 22.458], [3.257, 9.127, 20.293], [3.242, 2.015, 23.976], [-0.25, 7.27, 23.974], [6.532, 4.367, 11.705], [4.663, 3.418, 15.554], [9.994, 4.634, 13.714], [0.836, 8.613, 18.255], [6.995, 6.111, 19.452], [6.402, 2.732, 16.146], [5.488, -0.209, 15.345], [-0.106, 7.285, 15.135], [7.892, 7.535, 13.957], [4.991, 9.218, 18.167], [6.133, 7.498, 16.509], [7.511, 1.351, 15.091], [-0.094, 1.922, 17.182], [6.657, 6.926, 11.154], [3.67, 7.065, 12.929], [8.885, 6.069, 12.08], [6.525, 7.823, 18.465], [8.27, 8.772, 18.32], [3.174, 1.223, 20.149], [6.293, 8.515, 14.666], [0.975, 5.523, 14.943], [1.601, 3.483, 18.268]]}, "run_times": ["melt and quench of 2 cells with the learned potential PET-MAD, 64 runs (166 atoms): 2,169 to 5,450 s each on 4 vCPUs (AMD EPYC, Intel Xeon).", "r²SCAN relaxation, 127 runs (166 atoms): 110 to 1,096 s each on 16 vCPUs (AMD EPYC, Intel Xeon).", "HSE06 single point, 4 runs (166 atoms): 696 to 1,161 s each on 16 vCPUs (Intel Xeon)."]}